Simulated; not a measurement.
{"formula": "C13H14MnNO3", "space_group": "C2", "property": "electric field gradients and quadrupole couplings", "method": {"name": "r²SCAN+rVV10", "program": "dft", "known_error": "In our tests on 74 crystals, 83 quadrupole couplings of various elements lay typically 10% from the measured ones, and within 25% four times in five, though small ones can be far off."}, "notes": ["The gradients are for atoms at rest. Vzz is the tensor's principal value of largest size. A coupling is the size of eQVzz/h, for the isotope's tabulated quadrupole moment Q (Stone, IAEA, INDC(NDS)-0833, 2021). A site's number counts its element's sites in the structure's order.", "Our tests had no ²H, and no ¹⁴N in a molecule. Where water or a CH₃, NH₃ or NH₄ group turns, a measured coupling is an average, and can be far smaller.", "The remaining notes are on the crystal's structure and ground state.", "In a crystal of molecules, the gap in r²SCAN+rVV10 was typically 35 to 45% narrower than by G₀W₀ in our tests."], "values": {"sites": {"N": {"Vzz_1e21_V_per_m2": -9.01, "asymmetry": 0.08, "isotope": "14N", "quadrupole_coupling_size_MHz": 4.45, "highest_NQR_line_MHz": 3.43}, "H1": {"Vzz_1e21_V_per_m2": 2.87, "asymmetry": 0.04, "isotope": "2H", "quadrupole_coupling_size_MHz": 0.198, "highest_NQR_line_MHz": 0.151}, "H2": {"Vzz_1e21_V_per_m2": 2.79, "asymmetry": 0.03, "isotope": "2H", "quadrupole_coupling_size_MHz": 0.193, "highest_NQR_line_MHz": 0.146}, "H3": {"Vzz_1e21_V_per_m2": 2.82, "asymmetry": 0.05, "isotope": "2H", "quadrupole_coupling_size_MHz": 0.195, "highest_NQR_line_MHz": 0.149}, "H4": {"Vzz_1e21_V_per_m2": 2.7, "asymmetry": 0.07, "isotope": "2H", "quadrupole_coupling_size_MHz": 0.187, "highest_NQR_line_MHz": 0.143}, "H5": {"Vzz_1e21_V_per_m2": 2.65, "asymmetry": 0.08, "isotope": "2H", "quadrupole_coupling_size_MHz": 0.183, "highest_NQR_line_MHz": 0.141}, "H6": {"Vzz_1e21_V_per_m2": 2.81, "asymmetry": 0.06, "isotope": "2H", "quadrupole_coupling_size_MHz": 0.194, "highest_NQR_line_MHz": 0.148}, "H7": {"Vzz_1e21_V_per_m2": 2.82, "asymmetry": 0.04, "isotope": "2H", "quadrupole_coupling_size_MHz": 0.195, "highest_NQR_line_MHz": 0.149}, "H8": {"Vzz_1e21_V_per_m2": 2.84, "asymmetry": 0.02, "isotope": "2H", "quadrupole_coupling_size_MHz": 0.196, "highest_NQR_line_MHz": 0.148}, "H9": {"Vzz_1e21_V_per_m2": 2.69, "asymmetry": 0.03, "isotope": "2H", "quadrupole_coupling_size_MHz": 0.186, "highest_NQR_line_MHz": 0.141}, "H10": {"Vzz_1e21_V_per_m2": 2.68, "asymmetry": 0.07, "isotope": "2H", "quadrupole_coupling_size_MHz": 0.185, "highest_NQR_line_MHz": 0.143}, "H11": {"Vzz_1e21_V_per_m2": 2.72, "asymmetry": 0.05, "isotope": "2H", "quadrupole_coupling_size_MHz": 0.188, "highest_NQR_line_MHz": 0.143}, "H12": {"Vzz_1e21_V_per_m2": 3.03, "asymmetry": 0.05, "isotope": "2H", "quadrupole_coupling_size_MHz": 0.21, "highest_NQR_line_MHz": 0.16}, "H13": {"Vzz_1e21_V_per_m2": 2.9, "asymmetry": 0.04, "isotope": "2H", "quadrupole_coupling_size_MHz": 0.201, "highest_NQR_line_MHz": 0.153}, "H14": {"Vzz_1e21_V_per_m2": 2.95, "asymmetry": 0.04, "isotope": "2H", "quadrupole_coupling_size_MHz": 0.204, "highest_NQR_line_MHz": 0.155}, "Mn": {"Vzz_1e21_V_per_m2": 6.55, "asymmetry": 0.25, "Vzz_axis": "at 62° to its shortest bond (to C)", "isotope": "55Mn", "quadrupole_coupling_size_MHz": 52.3, "highest_NQR_line_MHz": 15.5}, "C1": {"Vzz_1e21_V_per_m2": 2.11, "asymmetry": 0.03}, "C2": {"Vzz_1e21_V_per_m2": 2.74, "asymmetry": 0.26}, "C3": {"Vzz_1e21_V_per_m2": 2.89, "asymmetry": 0.38}, "C4": {"Vzz_1e21_V_per_m2": 2.45, "asymmetry": 0.4}, "C5": {"Vzz_1e21_V_per_m2": 2.62, "asymmetry": 0.36}, "C6": {"Vzz_1e21_V_per_m2": 0.96, "asymmetry": 0.37}, "C7": {"Vzz_1e21_V_per_m2": 2.87, "asymmetry": 0.59}, "C8": {"Vzz_1e21_V_per_m2": 3.55, "asymmetry": 0.55}, "C9": {"Vzz_1e21_V_per_m2": 2.19, "asymmetry": 0.35}, "C10": {"Vzz_1e21_V_per_m2": -6.13, "asymmetry": 0.09}, "C11": {"Vzz_1e21_V_per_m2": 2.58, "asymmetry": 0.19}, "C12": {"Vzz_1e21_V_per_m2": 2.66, "asymmetry": 0.17}, "C13": {"Vzz_1e21_V_per_m2": -6.17, "asymmetry": 0.08}, "O1": {"Vzz_1e21_V_per_m2": -1.26, "asymmetry": 0.6, "isotope": "17O", "quadrupole_coupling_size_MHz": 0.78, "highest_NQR_line_MHz": 0.221}, "O2": {"Vzz_1e21_V_per_m2": -0.88, "asymmetry": 0.56, "isotope": "17O", "quadrupole_coupling_size_MHz": 0.542, "highest_NQR_line_MHz": 0.154}, "O3": {"Vzz_1e21_V_per_m2": -15.0, "asymmetry": 0.25, "isotope": "17O", "quadrupole_coupling_size_MHz": 9.28, "highest_NQR_line_MHz": 2.75}}}, "structure": {"cell": {"a": 13.1, "b": 7.367, "c": 12.888, "beta": 111.41}, "sites": [["N", "4c", 0.1044, 0.0019, 0.3379], ["H", "4c", 0.0271, 0.5534, 0.1459], ["H", "4c", 0.0203, 0.3245, 0.3768], ["H", "4c", 0.0682, 0.7916, 0.5935], ["H", "4c", 0.0742, 0.2335, 0.239], ["H", "4c", 0.0957, 0.0349, 0.1755], ["H", "4c", 0.0942, 0.1301, 0.9095], ["H", "4c", 0.1131, 0.0573, 0.6819], ["H", "4c", 0.1105, 0.3296, 0.5187], ["H", "4c", 0.1624, 0.3602, 0.4108], ["H", "4c", 0.1694, 0.781, 0.2818], ["H", "4c", 0.1709, 0.7635, 0.4193], ["H", "4c", 0.1711, 0.4207, 0.8753], ["H", "4c", 0.2206, 0.1291, 0.8104], ["H", "4c", 0.2277, 0.5681, 0.7118], ["Mn", "4c", 0.1344, 0.7995, 0.8349], ["C", "4c", 0.0167, 0.7045, 0.2919], ["C", "4c", 0.0181, 0.5846, 0.801], ["C", "4c", 0.0555, 0.0885, 0.2298], ["C", "4c", 0.0671, 0.0681, 0.8274], ["C", "4c", 0.0671, 0.709, 0.6624], ["C", "4c", 0.1017, 0.2873, 0.435], ["C", "4c", 0.1222, 0.8068, 0.3349], ["C", "4c", 0.1215, 0.0855, 0.4371], ["C", "4c", 0.1231, 0.5148, 0.8127], ["C", "4c", 0.1297, 0.8132, 0.9686], ["C", "4c", 0.1412, 0.0649, 0.772], ["C", "4c", 0.1527, 0.5921, 0.7263], ["C", "4c", 0.2235, 0.3315, 0.1064], ["O", "4c", 0.1274, 0.8157, 0.0579], ["O", "4c", 0.1292, 0.3524, 0.0663], ["O", "4c", 0.1549, 0.0006, 0.5257]], "relaxed_in": "r²SCAN+rVV10", "starting_structure": "a measured one from the Crystallography Open Database"}, "ground_state": {"method": "r²SCAN+rVV10", "program": "dft", "energy_above_hull_meV_per_atom": 229, "magnetic_order": "none"}, "notes_on_the_results": {"notes": ["By Löwdin's projections, Mn's d orbitals hold 5.94 electrons, and dxy + dx²−y² − (dxz + dyz)/2 − dz² is +0.24, with z along the axis of Vzz. These counts move charge from anions to cations, so they compare only between sites with like neighbours, and to about 0.03 electron. A positive imbalance makes Vzz more positive, but uneven p orbitals, which aren't counted, often outweigh it."]}, "run_times": {"this_property": ["r²SCAN+rVV10 single point with electric field gradients (64 atoms, 64 k-points): 34 s on 16 vCPUs (AMD EPYC).", "r²SCAN+rVV10 single point (64 atoms, 64 k-points): 51 s on 16 vCPUs (AMD EPYC).", "Together these used 23 vCPU-minutes."]}}